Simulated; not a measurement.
{"property": "how strain changes a hop's barrier", "host": "rhombohedral LaAlO3", "formula": "LaAlO3", "defect": "an interstitial Ca", "symbol": "Ca_i", "method": "Plane-wave PAW DFT, in a supercell of 160 sites with one k-point away from Γ, Gaussian smearing of 0.01 eV and no symmetry, at 0 K and without vibrations, dispersion or spin–orbit coupling. The starts are the lowest form and the highest saddle of the lowest path for long-range travel that a search with elastic bands had found in r²SCAN, without strain and with an older build. r²SCAN relaxed the atoms to 0.005 eV/Å without strain, and to 0.01 at each strain of the series. The saddle, to twice those forces, came from a minimum-mode search that tested its curvature and order once but not its ends, and was mostly followed by relaxations across that mode and our own Newton steps along it. HSE06 and PBEsol each moved the atoms again, without strain. Each method has its own lattice and elastic constants, and its cutoff's middle is 570 eV in r²SCAN, 510 eV in HSE06 and 510 eV in PBEsol. Each relaxed cell was searched for lower electronic states. A strained one starts from the unstrained structure and magnetic order, so another form may come lower under strain. Dipoles come from the stress less the perfect supercell's, averaged over the defect's own symmetry. Charged formation energies have Kumagai and Oba's correction, with r²SCAN's static permittivity and its slope in the strain. Their dipoles take the band edge's own slope, in place of the program's estimated offset. A barrier is a plain difference of energies.", "known_error": "This kind missed its check against measurements. The main methods missed five measured migration volumes, all small, by 93% of their mean size on average. Only one was in a host with a gap, germanium, where r²SCAN has the right sign but over twice the size. No saddle's anisotropy was checked. A migration volume can depend on the supercell's size, mostly in oxides and Ge. In r²SCAN a larger supercell changed 13 of 77 migration volumes by over 10% and 0.5 Å³, with a median of 19% among those. Ten of them were among the 32 in oxides, and two among the five in Ge.", "definitions": "Strain and stress are positive in tension. The conventional cell's a lies along x and its b in the plane of x and y, and tensors are listed as xx, yy, zz, yz, xz and xy. The elastic dipole is minus the formation energy's slope in the strain, with the atoms' chemical potentials fixed. The relaxation volume is that energy's slope in the pressure, where 1 Å³ is 6.24 meV/GPa. It's the crystal's change of volume at a fixed number of sites. An atom's listed neighbours are only its nearest, and may leave out bonds that are over about a tenth longer. A charged defect's values depend on where its electrons go, and have the Fermi level tied to the valence band's top unless they name the conduction band. Where a strain splits either edge, dipoles and slopes take its mean. The barrier is the saddle's energy over the lowest form's, which needn't lie beside it, and leaves out the defect's formation. The migration dipole is the saddle's less the mean over the lowest form's orientations, and a positive migration volume means that pressure raises the barrier. Under biaxial strain the crystal is a film on the named plane with a free face, and under uniaxial stress a bar along the named direction with free sides, both by linear elasticity. Slopes are for the printed orientation under each equivalent plane or direction. The series takes at each sign the one that lowers the energy most, as if the defect could turn, and does so for the form and the saddle separately, so it gives the easiest copy of this hop, which needn't be enough for long-range travel. The barrier's slopes hold only while a strain splits the lowest form's orientations by less than kT.", "notes": ["This host's stress is far from linear in a strain of 1%, so its elastic constants, and the volumes and slopes that rest on them, are rough.", "The search for this path had a lower r²SCAN barrier in a larger supercell, so the barrier here, and any rate from it, probably depends on the cell's size.", "Another path's top lay within 0.15 eV of this saddle, and could come lower under strain.", "This charge needn't be the stable one at a given Fermi level.", "Without strain, one such path runs only along one line, or any equivalent one, and the search found none as low that spreads further.", "The series has no value for the lowest form at a biaxial strain of -2% and a biaxial strain of -1%, since the whole supercell distorted, so the strained host may not be stable around it.", "The test that the saddle is of first order didn't settle.", "The series has no value for the saddle at a biaxial strain of -2% and a biaxial strain of -1%, since the whole supercell distorted, so the strained host may not be stable around it."], "host_crystal": {"space_group": "R-3c", "a_b_c_Å": {"r²SCAN": [5.369, 5.369, 13.111], "HSE06": [5.359, 5.359, 13.07], "PBEsol": [5.354, 5.354, 13.05]}, "volume_per_atom_Å3": {"r²SCAN": 10.91, "HSE06": 10.83, "PBEsol": 10.8}, "bulk_modulus_GPa": {"r²SCAN": 200, "HSE06": 200, "PBEsol": 195}, "elastic_constants_in_r²SCAN_GPa": {"C11": 335, "C12": 164, "C13": 95, "C14": 47, "C24": -47, "C33": 427, "C44": 114, "C56": 47, "C66": 86}, "band_gap_eV": {"r²SCAN": 4.39, "HSE06": 5.46, "PBEsol": 3.94}, "gap_under_pressure_meV_per_GPa": {"r²SCAN": -5.9, "HSE06": -9.1, "PBEsol": -7.3}}, "lowest_form": {"charge": 2, "net_spin_μB": 0, "structure_in_r²SCAN": {"point_group_within_0.1_Å": "1", "in_words": "One Ca lies between the sites, with 4 O at 2.06 to 2.17 Å, 1 La at 2.43 Å, 1 O at 2.55 Å, 4 Al at 2.70 to 2.90 Å and 1 La at 2.76 Å. One La has 4 O at 2.23 to 2.29 Å, 1 Ca at 2.43 Å, 4 O at 2.55 to 2.78 Å, 4 Al at 2.93 to 2.96 Å and 1 La at 3.10 Å, and lies 1.01 Å from a site of La, which in the perfect crystal has 12 neighbours at a mean 2.68 Å. The host's other largest moves are La by 0.38 Å, O by 0.34 Å, O by 0.33 Å and La by 0.32 Å.", "nearest_atoms_Å": ["La -0.93 0.43 -0.66", "Ca 0.93 -0.43 0.66", "O 2.86 -0.06 0.05", "O 1.39 0.77 2.32", "O 1.27 -2.41 -0.07", "O -0.19 -1.55 2.14", "O -3.05 0.03 -0.09", "O -1.65 -0.75 -2.44", "O -1.74 2.51 -0.24", "O -0.41 1.73 -2.48", "O 1.00 2.00 -0.10", "O 1.08 -0.55 -2.04", "O -1.39 0.90 1.94", "Al 2.61 1.64 1.05", "Al 2.58 -1.57 -1.21", "La 2.72 -1.71 2.32", "O -1.50 -2.25 -0.16", "Al -0.17 0.02 3.24", "Al -0.16 -3.09 1.02", "Al -2.98 1.65 1.03"]}, "Bader_charges_and_volumes_in_r²SCAN": "Ca +1.38 e and 9.1 Å³; La +1.94 e and 14.9 Å³; the perfect host's Al +2.60 e and 3.0 Å³; the perfect host's La +2.14 e and 16.6 Å³; the perfect host's O -1.58 e and 11.6 Å³", "elastic_dipole_eV": {"r²SCAN": [36.1, 24.1, 34.4, -4.5, 8.9, -2.6], "HSE06": [35.2, 24.0, 35.4, -4.5, 9.5, -1.4], "PBEsol": [32.6, 22.8, 34.4, -3.8, 8.0, 0.0]}, "relaxation_volume_Å3": {"r²SCAN": 25.2, "HSE06": 25.2, "PBEsol": 24.5}, "relaxation_volume_with_the_Fermi_level_at_the_conduction_band_Å3": {"r²SCAN": 23.3, "HSE06": 22.2, "PBEsol": 22.1}}, "saddle": {"charge": 2, "net_spin_μB": 0, "structure_in_r²SCAN": {"point_group_within_0.1_Å": "1", "in_words": "One Ca lies between the sites, with 1 O at 1.91 Å, 4 O at 2.19 to 2.30 Å, 1 La at 2.40 Å and 2 Al at 2.53 to 2.54 Å. The host's other largest moves are La by 0.96 Å, O by 0.52 Å and O by 0.51 Å.", "nearest_atoms_Å": ["Ca 0.00 0.00 0.00", "O 1.03 -1.59 0.15", "O -1.93 -1.04 0.02", "O 0.59 0.22 -2.13", "O 1.90 1.18 -0.02", "O -0.56 -0.40 2.19", "La -1.20 2.08 0.06", "Al 2.21 -0.38 -1.17", "Al -0.76 -2.08 1.25", "O -2.19 3.90 0.11"]}, "Bader_charges_and_volumes_in_r²SCAN": "Ca +1.34 e and 9.1 Å³", "elastic_dipole_eV": {"r²SCAN": [31.2, 50.6, 24.3, -1.3, -5.0, -13.2], "HSE06": [30.9, 50.2, 25.4, -1.3, -5.1, -12.5], "PBEsol": [28.2, 47.2, 26.6, -1.1, -5.3, -9.9]}, "relaxation_volume_Å3": {"r²SCAN": 28.5, "HSE06": 28.6, "PBEsol": 28.0}, "relaxation_volume_with_the_Fermi_level_at_the_conduction_band_Å3": {"r²SCAN": 26.6, "HSE06": 25.7, "PBEsol": 25.7}}, "hop": {"largest_moves_between_its_ends": "Ca by (-0.8, -0.4, -1.6) Å and La by (0.6, 0.4, 1.2) Å", "barrier_eV": {"r²SCAN": 1.41, "HSE06": 1.4, "PBEsol": 1.38}, "migration_dipole_eV": {"r²SCAN": [1.1, 20.5, -10.0, -1.3, -5.0, -13.2], "HSE06": [1.4, 20.7, -10.0, -1.3, -5.1, -12.5], "PBEsol": [0.5, 19.5, -7.8, -1.1, -5.3, -9.9]}, "migration_volume_Å3": {"r²SCAN": 3.4, "HSE06": 3.5, "PBEsol": 3.6}, "slopes_of_the_barrier": {"meV_per_%_of_biaxial_strain": {"(0 0 1)": {"r²SCAN": -260, "HSE06": -266, "PBEsol": -237}}, "meV_per_%_of_strain_under_uniaxial_stress": {"[1 0 0]": {"r²SCAN": 83, "HSE06": 84, "PBEsol": 125}, "[1 1 0]": {"r²SCAN": 20, "HSE06": 11, "PBEsol": -3}, "[0 1 0]": {"r²SCAN": -279, "HSE06": -270, "PBEsol": -213}}}, "classical_rates_with_an_assumed_prefactor_of_1e13_per_s": {"at_400_°C": {"log10_of_hops_per_s": {"r²SCAN": 2.4, "HSE06": 2.5, "PBEsol": 2.7}, "factor_at_1_GPa_of_pressure": {"r²SCAN": 0.7, "HSE06": 0.69, "PBEsol": 0.68}, "range_of_the_methods_in_decades": 0.3}}}, "agreement_of_the_methods": "Each of the defect's volumes and slopes has 3 methods. Of the 9 that aren't close to zero, they differ on the sign of 1 (the uniaxial slope for the barrier on [1 1 0]), and their range is a median 6% of the largest size.", "series_in_r²SCAN": {"hydrostatic_pressure": {"volume_change_%": [-1.5, 0.0, 1.5], "pressure_GPa": [3.11, 0.0, -2.89], "lowest_form": {"mean_distance_from_Ca_to_its_4_nearest_O_Å": [2.109, 2.118, 2.127]}, "saddle": {"mean_distance_from_Ca_to_its_1_nearest_O_Å": [1.898, 1.906, 1.914]}, "barrier_eV": [1.477, 1.414, 1.352]}, "biaxial_strain_on_(0 0 1)": {"strain_%": [-2.0, -1.0, 0.0, 1.0, 2.0], "stress_GPa": [-9.87, -4.75, 0.0, 4.41, 8.51], "volume_change_per_unit_strain": 1.56, "lowest_form": {"mean_distance_from_Ca_to_its_4_nearest_O_Å": [null, null, 2.118, 2.128, 2.139]}, "saddle": {"mean_distance_from_Ca_to_its_1_nearest_O_Å": [null, null, 1.906, 1.919, 1.933]}, "barrier_eV": [null, null, 1.414, 1.164, 0.957]}, "uniaxial_stress_along_[1 0 0]_unless_another_is_named": {"strain_%": [-1.0, 0.0, 1.0], "stress_GPa": [-2.92, 0.0, 3.09], "volume_change_per_unit_strain": 0.35, "lowest_form": {"direction": ["[1 1 0]", null, "[1 0 0]"], "mean_distance_from_Ca_to_its_4_nearest_O_Å": [2.114, 2.118, 2.12]}, "saddle": {"direction": ["[1 0 0]", null, "[0 1 0]"], "mean_distance_from_Ca_to_its_1_nearest_O_Å": [1.909, 1.906, 1.917]}, "barrier_eV": [1.488, 1.414, 1.247]}}, "run_times": ["r²SCAN relaxation and search for lower states of the perfect supercell, in the DFT code (160 atoms): 339 s on 8 vCPUs (AMD EPYC).", "r²SCAN relaxation and search for lower states, in the DFT code, 2 runs (161 atoms): 309 to 346 s each on 8 vCPUs (AMD EPYC 9755).", "r²SCAN relaxations and searches for lower states under strain of the perfect supercell, in the DFT code, 5 runs (160 atoms): 477 to 950 s each on 8 vCPUs (AMD EPYC).", "r²SCAN relaxations and searches for lower states under strain, in the DFT code (161 atoms): 2,159 s on 8 vCPUs (AMD EPYC 9755).", "r²SCAN saddle search and search for lower states, in the DFT code (161 atoms): 1,875 s on 8 vCPUs (AMD EPYC 9755).", "r²SCAN saddle searches and searches for lower states under strain, in the DFT code (161 atoms): 3,195 s on 8 vCPUs (AMD EPYC 9755).", "HSE06 relaxation and search for lower states of the perfect supercell, in the DFT code (160 atoms): 37 s on one H200.", "HSE06 relaxation and search for lower states, in the DFT code (161 atoms): 30 s on one H100.", "HSE06 saddle search and search for lower states, in the DFT code (161 atoms): 40 s on one H100.", "PBEsol relaxation and search for lower states of the perfect supercell, in the DFT code (160 atoms): 165 s on 8 vCPUs (AMD EPYC).", "PBEsol relaxation and search for lower states, in the DFT code (161 atoms): 195 s on 8 vCPUs (AMD EPYC 9755).", "PBEsol saddle search and search for lower states, in the DFT code (161 atoms): 262 s on 8 vCPUs (AMD EPYC 9755)."]}